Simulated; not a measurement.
{"formula": "Nb2GaC", "space_group": "P6_3/mmc", "property": "relaxed structure and formation energy", "method": {"name": "r²SCAN", "program": "dft", "known_error": "On alloys and other crystals with few anions or none in our tests, it missed measured formation enthalpies by 0.05 eV per atom and volumes by 1.5% on average. Its competing phases and elements may have used any of our builds. Put on one zero, their energies agreed within 0.13 meV per atom in nine of ten, but about one magnetic run in fifty ended in another state."}, "notes": ["A learned potential took the relaxation's first steps, and DFT finished it. No distortion of lower symmetry was looked for, except any that an order of spins or orbitals brings, so the crystal may be unstable against one.", "The hull is built from a list of measured and predicted phases of these elements, in the same method. Most of those were relaxed by a learned potential and then loosely by DFT, which in a few left the potential's cell as it was.", "In our tests the cohesive energies of 22 transition metals missed by 0.4 eV per atom on average, and a compound carries its elements' errors in proportion.", "The states at the Fermi level are averaged over about 0.1 eV.", "The formation energy is relative to bcc Nb, α-Ga and graphite.", "Our list of phases has no other structure of this formula, so none was compared."], "values": {"formation_energy_eV_per_atom": -0.604, "energy_above_hull_meV_per_atom": 0, "cohesive_energy_eV_per_atom": 6.43, "band_gap_eV": 0.0, "states_at_fermi_level_per_eV_per_atom": 0.43, "unenhanced_sommerfeld_coefficient_mJ_per_K2_per_mol_of_atoms": 1.02, "density_g_per_cm3": 7.69, "volume_Å3_per_atom": 14.45, "magnetic_order": "none", "dimensions_of_bonding": 3, "is_polar": false, "nearest_neighbours_Å": {"Nb–C": 2.18, "Nb–Ga": 2.83}, "neighbours": {"Nb": "3 C at 2.18 Å, 3 Ga at 2.83 Å and 9 Nb (3 at 3.04 and 6 at 3.14 Å)", "Ga": "6 Nb at 2.83 Å and 6 Ga at 3.14 Å [anticuboctahedron]", "C": "6 Nb at 2.18 Å [CNb₆ octahedron]"}, "lowest_mixture_of_other_formulas": [{"formula": "Nb3GaC2", "space_group": "P6_3/mmc", "share_of_atoms": 0.714, "formation_energy_eV_per_atom": -0.642, "structure_is_by_analogy": true}, {"formula": "Nb10Ga6C", "space_group": "P-31m", "share_of_atoms": 0.205, "formation_energy_eV_per_atom": -0.494, "structure_is_by_analogy": true}, {"formula": "Nb5Ga13", "space_group": "Cmmm", "share_of_atoms": 0.081, "formation_energy_eV_per_atom": -0.363, "structure_is_from": "the Materials Project"}], "energy_above_that_mixture_meV_per_atom": -16}, "measured": ["Measured: density 7.73 g/cm³.", "Measured: density 7.73 g/cm³ (theoretical density from lattice parameters)."], "structure": {"cell": {"a": 3.139, "c": 13.551}, "sites": [["Nb", "4f", "1/3", "2/3", 0.59], ["Ga", "2c", "1/3", "2/3", 0.25], ["C", "2a", 0, 0, 0]], "relaxed_in": "r²SCAN", "before_relaxation": {"source": "a calculated one from the Materials Project", "space_group": "P6_3/mmc", "cell": {"a": 3.15, "c": 13.597}, "sites": [["Nb", "4f", "1/3", "2/3", 0.5906], ["Ga", "2c", "1/3", "2/3", 0.25], ["C", "2a", 0, 0, 0]]}}, "notes_on_the_results": {"notes": ["Through its 3 C, Nb shares edges with 3 Nb, and corners with 9 Nb (Nb–C–Nb 92 to 180°). That count leaves out Ga.", "The relaxed crystal is itself among the listed phases, one from the Materials Project, and the Materials Project or the COD lists a sample in its space group.", "No lower state came from starting with parallel spins."]}, "run_times": {"relaxation_and_ground_state": ["r²SCAN single point, 5 runs (8 atoms): from 4 s (363 k-points, light settings) to 10 s (363 k-points, spin-polarised, light settings) on 4 vCPUs, summing to 35 s.", "r²SCAN relaxation (8 atoms, 432 k-points, 5 steps): 16 s on 4 vCPUs (AMD EPYC 7R43).", "r²SCAN single point with band energies (8 atoms, 441 k-points, bands at 164 k-points): 15 s on 4 vCPUs (Intel Xeon 6975P-C).", "Together these used 4.4 vCPU-minutes."]}}